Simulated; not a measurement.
{"formula": "Sc2ZrFe", "space_group": "Imm2", "property": "Bader charges", "method": {"name": "r²SCAN, with Bader's analysis of the density", "program": "our DFT code", "known_error": "In our tests on over 100 crystals, our DFT code's and VASP's mean charges of an element differed by 0.01 e in the median, and by about 0.3 e at most, in perchlorates, where our DFT code's match a calculation with all the electrons."}, "notes": ["Sites are numbered by element in the order of the structure's list, and are given only where an element's atoms differ by 0.05 e or more.", "A Bader charge is not an oxidation state: in a salt it's usually smaller, and in an alloy it also counts how the atoms share the space.", "Our own script averages the atoms' charges, and gives any maximum of the density on a bond between two like atoms of a non-metal or metalloid to those atoms.", "Electrons between the atoms, as in an electride, count as an atom's unless the density has a maximum there.", "The remaining notes are on the crystal's structure and ground state.", "r²SCAN puts the magnetic metals Cr, Fe and Co too low in energy beside many of their compounds, so one that has been made can seem unstable, most of all where that element is among its competing phases.", "r²SCAN can give a metal moments that are too large, or that the real one lacks, and can choose the wrong order."], "structure": {"cell": {"a": 3.331, "b": 4.915, "c": 9.756}, "sites": [["Sc", "2a", 0, 0, 0], ["Sc", "2b", 0, 0.5, 0.2033], ["Zr", "2a", 0, 0, 0.4053], ["Fe", "2b", 0, 0.5, 0.7099]], "relaxed_in": "r²SCAN", "starting_structure": "a calculated one from the Alexandria database"}, "values": {"mean_charges_e": {"Sc": 1.18, "Zr": -0.22, "Fe": -2.14}, "charges_of_unlike_sites_e": {"Sc1": 1.08, "Sc2": 1.28}, "mean_basin_volumes_Å3": {"Sc": 13.7, "Zr": 25.5, "Fe": 26.9}}, "ground_state": {"method": "r²SCAN", "program": "our DFT code", "energy_above_hull_meV_per_atom": 123, "magnetic_order": "antiferromagnetic"}, "notes_on_the_results": {"notes": ["The remaining notes are on the crystal's structure and ground state.", "Another structure of this formula, one from Alexandria in space group Cmcm, lies 27 meV per atom below the crystal."]}, "run_times": {"this_property": ["Our DFT code, r²SCAN single point with Bader charges (8 atoms, 1,440 k-points, spin-polarised): 4.1 min on 16 vCPUs (Intel Xeon)."]}}